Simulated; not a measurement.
{"material": "amorphous Ge₂₇As₂₂Se₅₁", "nominal_atomic_percent": {"As": 22.0, "Ge": 27.0, "Se": 51.0}, "how_its_cells_were_made": "A learned potential (a NEP) cooled 6 melts of about 100 atoms (starting temperature 1200 K) at 0.7 K/ps, under 0.3 GPa, and another, PET-MAD, annealed them. VASP, in r²SCAN+rVV10 without spin, then relaxed each glass's atoms and volume at 0 K. The melts were cooled under a load, which was chosen to bring six trial glasses near their measured densities. So fast a quench leaves more disorder than a real glass has, and the composition may really crystallise or unmix.", "cell": "Number 3 of 6. One cell's values scatter about the glass's.", "atoms_in_the_cell": {"As": 22, "Ge": 27, "Se": 51}, "structure": {"method": "A learned potential's quench, last relaxed in r²SCAN+rVV10 by our DFT code.", "cubic_cell_side_angstrom": 14.217, "positions_angstrom": {"As": [[9.4, 13.03, 13.93], [12.81, 9.23, 11.83], [1.48, 12.15, 7.5], [7.66, 5.09, 11.42], [4.24, 4.72, 10.5], [1.47, 8.66, 4.24], [5.44, 10.7, 5.0], [8.72, 11.65, 6.94], [6.78, 10.16, 7.07], [8.93, 3.85, 6.43], [11.05, 3.04, 5.35], [6.38, 4.15, 9.4], [3.51, 7.42, 3.68], [14.09, 10.64, 8.71], [11.17, 10.0, 1.62], [7.57, 0.64, 8.16], [10.67, 13.08, 9.8], [10.07, 0.89, 8.29], [11.19, 5.2, 4.2], [6.89, 10.29, 3.03], [7.62, 12.71, 9.26], [2.07, 8.79, 6.62]], "Ge": [[9.89, 0.6, 12.08], [11.88, 11.7, 8.11], [10.2, 4.18, 2.26], [3.61, 2.88, 2.49], [5.79, 8.43, 11.16], [8.39, 6.76, 9.75], [0.58, 6.24, 12.26], [10.47, 4.33, 8.22], [11.73, 6.28, 14.05], [3.9, 0.28, 12.62], [6.77, 4.35, 3.49], [3.27, 10.64, 1.82], [10.89, 12.51, 1.61], [5.57, 1.37, 5.14], [9.23, 6.29, 5.64], [14.05, 13.8, 6.69], [2.22, 2.13, 5.91], [6.28, 11.49, 13.57], [2.65, 3.34, 13.25], [3.04, 6.43, 9.18], [1.58, 13.68, 9.43], [12.77, 14.04, 10.68], [7.56, 0.33, 0.64], [8.82, 11.31, 4.29], [13.38, 4.66, 2.89], [2.87, 2.82, 9.81], [13.99, 11.68, 0.78]], "Se": [[3.76, 0.52, 9.9], [5.1, 4.56, 1.74], [2.5, 5.68, 13.6], [4.97, 8.35, 5.35], [1.69, 3.45, 7.82], [9.99, 2.67, 9.94], [6.09, 6.51, 12.54], [4.85, 2.56, 12.83], [5.48, 11.91, 1.72], [12.89, 4.85, 12.53], [13.86, 9.09, 6.91], [3.84, 0.52, 6.51], [0.75, 6.27, 9.9], [8.39, 2.71, 2.96], [13.45, 10.13, 2.42], [10.33, 9.51, 3.81], [9.01, 2.0, 13.86], [7.92, 9.03, 10.31], [8.5, 10.76, 13.67], [4.69, 10.07, 12.55], [0.5, 8.49, 13.05], [12.99, 13.71, 1.46], [4.8, 0.88, 2.94], [7.63, 6.48, 3.73], [4.0, 8.58, 9.55], [12.55, 11.33, 13.08], [1.91, 2.17, 0.97], [0.3, 1.12, 4.98], [2.43, 3.85, 4.31], [12.27, 1.15, 12.49], [9.55, 5.56, 0.43], [2.16, 10.96, 3.87], [10.89, 8.11, 12.75], [10.33, 9.96, 7.65], [3.9, 8.38, 1.52], [12.04, 12.87, 6.02], [0.5, 12.74, 11.32], [13.13, 6.79, 1.6], [7.46, 0.07, 5.72], [5.72, 3.68, 5.55], [12.07, 2.91, 1.65], [9.67, 13.38, 3.43], [10.66, 6.52, 9.2], [1.17, 2.67, 11.51], [12.51, 3.79, 7.17], [6.86, 6.11, 8.03], [2.08, 11.81, 0.11], [6.31, 13.64, 12.53], [2.35, 6.4, 6.86], [5.57, 11.73, 8.48], [13.99, 1.01, 8.8]]}}, "density": {"method": "The volume that VASP's r²SCAN+rVV10 gave after the learned potential's quench.", "known_error": "It was about 4% under the measured density in 32 chalcogenide glasses and films.", "g_per_cm3": 4.41}, "thermal_conductivity": {"method": "Calculated by the harmonic theory of Allen and Feldman, in r²SCAN+rVV10 without spin, by our plane-wave PAW DFT code. That relaxed the cell's atoms again at its volume, to 0.003 eV/Å, and found its force constants by perturbation theory, at 300 eV and Γ. They were interpolated to 4×4×4 wavevectors, with the long-ranged forces of the Born charges. A mode's diffusivity sums its couplings to the others by the heat flux, and we gave that sum's delta function a Gaussian's standard deviation of 0.42 meV, which is four spacings of the lower half of the modes. The modes have Bose–Einstein statistics, and the structure is frozen at every temperature. Anharmonicity, the long free paths of sound waves, any electrons' heat and a film's interfaces are left out.", "known_error": "It usually reads low, and it failed its check on changes. For about 35 chalcogenide glasses and films at room temperature, it gave a median of about 0.75 of the measured value, and 0.6 to 1.15 for eight in ten. Most bulk selenides read about 0.7, as did Ge₂Sb₂Te₅, the best-measured film, while one laboratory's films and two Te-rich glasses mostly read high. It followed the changes among bulk Ge–Ga–Se glasses, but among like tellurides it did worse than assuming none. Other temperatures are unchecked, and many such glasses soften or crystallise below 600 K.", "at_300_k_w_per_m_k": 0.154, "along_x_y_and_z_at_300_k_w_per_m_k": [0.174, 0.121, 0.167], "by_temperature_w_per_m_k": {"100 K": 0.136, "150 K": 0.146, "200 K": 0.151, "250 K": 0.153, "300 K": 0.154, "400 K": 0.156, "500 K": 0.156, "600 K": 0.157}}, "dielectric_response": {"method": "Perturbation theory in r²SCAN+rVV10 by our DFT code, on one shifted k-point, with the ions' part from the harmonic modes at Γ. One soft mode can dominate that part in a cell.", "known_error": "These weren't checked against measurements, and defect levels in a quenched cell's gap can inflate them. In 99 chalcogenide cells the electronic constant was a median 6% above that of a method in VASP, and the static one 9%. In this cell, the program warned that the k-points may be too few for this response.", "electronic_dielectric_constant": 8.54, "static_dielectric_constant": 12.5, "mean_born_charges_e": {"As": 0.46, "Ge": 2.21, "Se": -1.37}}, "run_times": ["r²SCAN+rVV10 relaxation, perturbation theory with a field and Allen–Feldman sums in our DFT code (100 atoms): 971 s on 16 vCPUs (AMD EPYC)."]}